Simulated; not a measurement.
{"formula": "BaAgMnCl6", "space_group": "P-31c", "property": "electric field gradients and quadrupole couplings", "method": {"name": "r²SCAN+U+rVV10 (U = 1.7 eV on Mn)", "program": "dft", "known_error": "In our tests on 74 crystals, none a known magnet or with a U, 83 quadrupole couplings lay typically 10% from the measured ones, but small ones can be far off, and in four salts with nearly degenerate d orbitals Fe's Mössbauer splittings were mostly 1.6 to 3 times too large."}, "notes": ["The gradients are for atoms at rest. Vzz is the tensor's principal value of largest size. A coupling is the size of eQVzz/h, for the isotope's tabulated quadrupole moment Q (Stone, IAEA, INDC(NDS)-0833, 2021).", "The gradients are those of the magnetic state, whose order, uneven filling of the orbitals or slight distortion can give a site a gradient or an asymmetry that the structure's symmetry forbids. Where it makes a site's atoms differ, the largest is given. An NQR line leaves out the hyperfine field of that order, which would split it.", "The remaining notes are on the crystal's structure and ground state.", "r²SCAN+U+rVV10 can choose the wrong magnetic order, or give one to a crystal that really has none."], "caution": "Some of these results are doubtful; see the notes after them.", "structure": {"cell": {"a": 6.944, "c": 11.073}, "sites": [["Ag", "2b", 0, 0, 0], ["Ba", "2c", "1/3", "2/3", 0.25], ["Mn", "2d", "2/3", "1/3", 0.25], ["Cl", "12i", 0.0691, 0.3637, 0.619]], "relaxed_in": "r²SCAN+U+rVV10 (U = 1.7 eV on Mn)", "starting_structure": "a calculated one from the Alexandria database"}, "values": {"sites": {"Ag": {"Vzz_1e21_V_per_m2": 0.12, "asymmetry": 0.0}, "Ba": {"Vzz_1e21_V_per_m2": 7.36, "asymmetry": 0.0, "isotope": "137Ba", "quadrupole_coupling_size_MHz": 42.0, "highest_NQR_line_MHz": 21.0}, "Mn": {"Vzz_1e21_V_per_m2": -0.68, "asymmetry": 0.0, "isotope": "55Mn", "quadrupole_coupling_size_MHz": 5.4, "highest_NQR_line_MHz": 1.62}, "Cl": {"Vzz_1e21_V_per_m2": 14.3, "asymmetry": 0.4, "Vzz_axis": "at 18° to its shortest bond (to Mn)", "isotope": "35Cl", "quadrupole_coupling_size_MHz": 28.3, "highest_NQR_line_MHz": 14.5}}}, "ground_state": {"method": "r²SCAN+U+rVV10", "program": "dft", "energy_above_hull_meV_per_atom": 90, "magnetic_order": "ferromagnetic"}, "notes_on_the_results": {"notes": ["By Löwdin's projections, Cl's p orbital along the axis of Vzz holds 1.72 electrons, and the two across it 1.90 each on average. These counts move charge from anions to cations, so they compare only between sites with like neighbours, and to about 0.03 electron. In our tests an imbalance of under 0.2 electron followed the gradient poorly.", "At Ag, Ba and Mn, a coarser mesh of k-points may change the gradient by up to a quarter, or by 0.04 × 10²¹ V/m² where it is small.", "The remaining notes are on the crystal's structure and ground state.", "The Mn ions lie on a symmetry axis and, by a rough count from the net moment, may have their d level partly filled, and no run started from a Jahn–Teller distortion that alternates from ion to ion. So r²SCAN+U+rVV10 could have missed a gap that needs such a distortion, or an order of the orbitals or charges.", "The electrons with a U may settle in several states, and this is the lowest that a search found in this cell.", "The crystal comes out as a metal with its U, which suits insulators: a U favours moments, and an order of charges or orbitals that would open a gap can be missed."]}, "run_times": {"this_property": ["r²SCAN+U+rVV10 single point with electric field gradients, 2 runs (18 atoms, spin-polarised): 34 s (245 k-points) and 4.3 min (486 k-points) on 16 vCPUs.", "r²SCAN+U+rVV10 single point (18 atoms, 245 k-points, spin-polarised): 3.2 min on 16 vCPUs (Intel Xeon).", "Together these used 2.2 vCPU-hours."]}}